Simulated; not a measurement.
{"formula": "Au2RuBr6", "space_group": "C2/c", "property": "magnetic ground state among collinear orders", "method": {"name": "r²SCAN+rVV10", "program": "dft", "known_error": "On oxides and halides that come out as metals without a U in our tests, it told rightly whether a magnet has a net moment or is an antiferromagnet in 25 of 44, and gave moments to 32 of 38 that have no magnetic order. Its competing phases and elements may have used any of our builds. Put on one zero, their energies agreed within 0.13 meV per atom in nine of ten, but about one magnetic run in fifty ended in another state."}, "notes": ["The moments are spins alone, and a site's is that within a sphere whose radius is about 0.4 of its atom's shortest bond. That holds only a third to three quarters of a 4d or 5d ion's spin.", "A label such as Br1 counts that element's sites, in the structure's order.", "The values with spin–orbit coupling rest on a further run, with no atom moved and the spins started along c. All the others leave it out.", "Without a U, r²SCAN+rVV10 can turn an insulating oxide or halide with moments into a metal.", "The magnetic orders were compared without spin–orbit coupling, which is strong on Ru, and can change which is lowest.", "r²SCAN+rVV10 can give a metal moments that are too large, or that the real one lacks, and can choose the wrong order."], "caution": "Some of these results are doubtful; see the notes after them.", "structure": {"cell": {"a": 12.577, "b": 13.032, "c": 6.161, "beta": 91.12}, "sites": [["Au", "8f", 0.1175, 0.0021, 0.3124], ["Ru", "4e", 0, 0.4225, 0.25], ["Br", "8f", 0.1099, 0.4323, 0.591], ["Br", "8f", 0.121, 0.2998, 0.0988], ["Br", "8f", 0.1235, 0.1453, 0.5681]], "relaxed_in": "r²SCAN+rVV10", "starting_structure": "a calculated one from the Alexandria database"}, "values": {"magnetic_order": "antiferromagnetic", "kind_of_order_is_decided_in_this_method": false, "net_moment_μB_per_formula_unit": 0.0, "site_moments_μB": {"Ru": [1.11, -1.11], "Br1": [0.05, -0.05], "Br2": [0.16, -0.16, 0.12, -0.12]}, "with_spin_orbit": {"sizes_of_spin_moments_μB": {"Ru": 1.09, "Br": {"from": 0.0, "to": 0.15}}}, "without_it_on_the_same_k_points": {"sizes_of_spin_moments_μB": {"Ru": 1.11, "Br": {"from": 0.0, "to": 0.16}}}, "list_of_orders": [{"order": "the ground state's order (spins opposed in none of the Ru–Ru pairs at 3.68 Å and half at 8.28 Å)", "energy_meV_per_magnetic_atom": -0.5}, {"order": "spins opposed in none of the Ru–Ru pairs at 3.68 Å and all at 8.28 Å", "energy_meV_per_magnetic_atom": -0.2}, {"order": "parallel spins", "energy_meV_per_magnetic_atom": 0}, {"order": "spins opposed in all of the Ru–Ru pairs at 3.68 Å and all at 8.28 Å", "energy_meV_per_magnetic_atom": 7.5}]}, "ground_state": {"method": "r²SCAN+rVV10", "program": "dft", "energy_above_hull_meV_per_atom": 53}, "notes_on_the_results": {"notes": ["By their coarse meshes of k-points, the list's energies can be several meV off.", "The magnetic order is undecided, since the lowest states are too close to rank with confidence. One of them has a net moment of 1.9 μB per formula unit, and the values are for another. Spins are parallel out to 6.16 Å, and opposed in half of the Ru–Ru pairs at 8.28 Å and in half at 8.37 Å. The spins form (110) layers 1.4 to 7.6 Å apart, two up and two down.", "This is the lowest state found from 18 collinear starts. The list's distances and energies, per Ru, are from rougher runs with fewer k-points, on the structure relaxed from parallel spins. With the two compared states relaxed and with the full k-points, this state lies 2.6 meV per Ru below parallel spins. The list leaves out further states, from +8.5 up.", "In its magnetic order, a distortion shifts atoms by up to 0.02 Å, which is averaged out in the structure that is given."]}}